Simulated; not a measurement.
{"material": "amorphous C₇₈H₁₆Si₆ at 2.163 g/cm³", "nominal_atomic_percent": {"C": 78.0, "H": 16.0, "Si": 6.0}, "how_its_cells_were_made": "Learned potentials (NEPs) cooled 6 melts of about 113 atoms (starting temperature 4000 K) at 35 to 140 K/ps, at the stated density. Of several coolings of each, the amorphous one of lowest energy was annealed by the learned potential PET-MAD. The amorphous ones were 6 from NEP89. VASP, in r²SCAN+rVV10 without spin, then relaxed each glass's atoms at 0 K. Springs hindered gas molecules from forming while it was hot. The density is an input. So fast a quench leaves far more dangling bonds than a real film has, and the composition may really crystallise or unmix.", "cell": "Number 4 of 6. One cell's values scatter about the glass's.", "atoms_in_the_cell": {"C": 88, "H": 18, "Si": 7}, "structure": {"method": "A learned potential's quench, last relaxed in r²SCAN+rVV10 by our DFT code.", "cubic_cell_side_angstrom": 9.92, "positions_angstrom": {"C": [[2.5, 1.55, 6.4], [3.86, 4.93, 1.45], [3.3, 3.22, 4.67], [2.87, 7.47, 8.96], [0.74, 4.88, 4.76], [0.69, 9.82, 6.08], [6.78, 2.0, 3.73], [0.97, 0.99, 3.04], [7.81, 3.44, 2.19], [0.22, 4.98, 6.09], [2.72, 4.93, 2.26], [6.08, 7.37, 4.57], [0.29, 4.26, 2.38], [0.11, 4.13, 3.79], [8.6, 5.78, 8.28], [0.05, 1.99, 9.12], [4.96, 5.1, 9.38], [0.05, 6.25, 8.07], [8.79, 0.66, 3.97], [4.47, 2.27, 8.09], [9.02, 3.96, 1.62], [7.0, 2.84, 1.24], [7.36, 8.3, 4.56], [1.84, 0.57, 5.57], [6.6, 8.52, 7.33], [9.31, 8.01, 1.22], [1.64, 7.77, 9.48], [3.77, 4.69, 0.05], [6.82, 3.88, 7.64], [5.73, 3.72, 6.56], [5.76, 2.17, 1.55], [7.96, 8.84, 6.96], [8.59, 1.74, 9.26], [0.29, 3.49, 9.47], [0.83, 5.89, 6.97], [3.77, 4.49, 4.46], [4.58, 2.77, 6.81], [1.5, 4.47, 1.67], [3.27, 1.89, 8.68], [5.01, 1.88, 0.39], [1.66, 8.73, 0.67], [2.57, 4.31, 9.39], [5.83, 9.48, 7.9], [9.79, 8.84, 5.26], [5.28, 9.65, 4.29], [3.56, 1.52, 0.2], [1.49, 4.08, 0.26], [4.63, 0.76, 3.59], [6.12, 6.42, 5.71], [6.72, 3.16, 8.77], [7.02, 6.41, 0.43], [5.14, 5.46, 1.71], [9.12, 3.0, 4.21], [8.71, 9.82, 7.72], [9.23, 7.29, 0.01], [1.78, 5.91, 4.47], [4.79, 8.31, 4.75], [0.53, 9.56, 2.79], [9.37, 9.24, 3.76], [8.9, 2.96, 5.74], [6.47, 0.86, 8.21], [7.09, 7.18, 1.63], [5.57, 1.77, 2.98], [8.39, 8.47, 5.74], [8.09, 4.71, 7.44], [8.43, 8.11, 3.48], [8.95, 4.28, 6.43], [4.38, 9.19, 7.95], [7.75, 2.94, 9.83], [7.41, 0.83, 4.25], [6.68, 9.62, 4.4], [8.19, 7.89, 2.04], [0.42, 7.13, 9.12], [8.13, 6.47, 9.48], [3.54, 2.47, 5.91], [7.75, 3.0, 3.48], [4.0, 8.38, 9.22], [0.81, 1.25, 8.18], [0.13, 0.28, 7.36], [2.17, 1.61, 7.8], [0.61, 8.76, 1.57], [8.96, 3.78, 0.27], [5.87, 7.24, 6.98], [2.95, 5.48, 3.62], [7.95, 0.73, 8.56], [5.82, 5.59, 0.45], [5.67, 2.06, 8.93], [9.71, 1.63, 3.76]], "H": [[4.89, 7.85, 9.57], [7.06, 5.85, 5.69], [3.77, 0.14, 7.87], [8.95, 7.18, 3.77], [9.73, 2.38, 6.16], [3.04, 6.52, 8.46], [6.21, 3.51, 5.59], [2.91, 2.01, 0.93], [2.5, 2.85, 4.03], [2.49, 4.19, 8.31], [1.28, 6.76, 3.99], [5.07, 5.15, 8.31], [5.88, 6.63, 7.88], [6.54, 1.33, 7.22], [4.2, 9.43, 1.8], [0.46, 7.92, 5.14], [0.32, 3.93, 8.47], [8.0, 2.4, 5.97]], "Si": [[2.62, 0.28, 3.78], [3.59, 7.72, 3.37], [2.49, 6.41, 6.23], [3.35, 9.53, 0.61], [5.69, 6.84, 2.74], [4.18, 8.02, 6.51], [4.71, 5.19, 5.88]]}}, "density": {"method": "It's an input.", "g_per_cm3": 2.16}, "pressure": {"method": "The static pressure at that density, in r²SCAN+rVV10 by our DFT code.", "known_error": "It was within 1.5 GPa of VASP's in 19 films. It depends on the quench, and isn't a prediction of a deposited film's stress.", "gpa": 0.3}, "thermal_conductivity": {"method": "Calculated by the harmonic theory of Allen and Feldman, in r²SCAN+rVV10 without spin, by our plane-wave PAW DFT code. That relaxed the cell's atoms again at its volume, to 0.003 eV/Å, and found its force constants by perturbation theory, at 500 eV and the k-point (¼, ¼, ¼). They were interpolated to 4×4×4 wavevectors. The long-ranged forces of the Born charges are left out in this cell, where the filled and empty levels at that k-point, which may be a defect's, lie within 0.5 eV, and the levels there are smeared by 0.05 eV. A mode's diffusivity sums its couplings to the others by the heat flux, and we gave that sum's delta function a Gaussian's standard deviation of 2.5 meV, which is four spacings of the lower half of the modes. The modes have Bose–Einstein statistics, and the structure is frozen at every temperature. Anharmonicity, the long free paths of sound waves, any electrons' heat and a film's interfaces are left out.", "known_error": "It failed its check, and can read far too low. For 17 films of silicon nitride, silicon and carbon at room temperature, it gave a median 0.7 of the measured value, and 0.4 to 1.0 for eight in ten. It told them apart no better than one constant does. Hydrogenated silicon came out at a third of the measured value, and a bulk diamond-like carbon at under a tenth. Three carbon films read 0.8 to 1.5 at room temperature, and 0.4 to 0.9 at 100 K.", "cautions": ["Some of these results are doubtful; see the notes after them."], "at_300_k_w_per_m_k": 1.38, "along_x_y_and_z_at_300_k_w_per_m_k": [1.85, 0.96, 1.34], "by_temperature_w_per_m_k": {"100 K": 0.44, "150 K": 0.732, "200 K": 0.99, "250 K": 1.21, "300 K": 1.38, "400 K": 1.64, "500 K": 1.81, "600 K": 1.93}, "notes_on_the_results": {"cautions": ["In this cell, halving or doubling the Gaussian changes the value at 100 K by 13%."]}}, "run_times": ["r²SCAN+rVV10 relaxation, perturbation theory and Allen–Feldman sums in our DFT code (113 atoms): 446 s on 16 vCPUs (AMD EPYC)."]}